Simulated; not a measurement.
{"property": "hyperfine couplings of a paramagnetic defect, as ESR and ENDOR would see them", "host": "β-Ga₂O₃", "formula": "Ga2O3", "defect": "C on a site of O next to Si on a site of Ga", "symbol": "C_O–Si_Ga", "charge": 0, "spin_S": "1/2", "lies_on": "site 1 of Ga's 2 kinds (4 O at a mean 1.84 Å in the crystal) and site 3 of O's 3 kinds (3 Ga at a mean 1.87 Å in the crystal)", "method": "Every coupling is calculated by DFT, and not measured, in the plane-wave PAW program VASP 6.6.1 (a patched build), with the tensors as in Szász, Hornos, Marsman and Gali (Phys. Rev. B 88, 075202). Each is under its method's name: the screened hybrid HSE06; DD-PBE0, an unscreened hybrid with a share of 1/ε∞ = 0.265 of exact exchange (with ε∞ from r²SCAN in our DFT code); the meta-GGA r²SCAN; or the GGA PBEsol. With less exact exchange a trapped carrier tends to spread further. The cell has 170 sites, on r²SCAN's lattice from our DFT code, with the Γ point alone, a cutoff of 405 eV and the PAW files C, Ga_d_GW, O and Si_GW. The starting structure and the spin came from an earlier search over sites, shapes and spins, in r²SCAN and HSE06 in our DFT code. HSE06 relaxed it at that spin, aiming at forces under 0.05 eV/Å. Each method was then made self-consistent at that one structure and spin, from HSE06's orbitals. The contact term includes VASP's perturbative term for the core's polarisation at C and O, which VASP finds with a GGA's potential in every method. It leaves out the frozen core's polarisation at Ga and Si. The calculation is scalar-relativistic, with no spin–orbit coupling, and so has no g shift and no orbital term. It has no vibrations either. Nuclear spins, moments and abundances are from EasySpin's table, after Stone (IAEA INDC(NDS)-0658 and 0650).", "lab_check": "For nuclei other than transition-metal guests' own, the method passed its check against 73 measured couplings of 45 centres: HSE06's median error in a coupling's size was 7%, with 65 within 30%. DD-PBE0's was 7%, r²SCAN's 10% and PBEsol's 19%. HSE06's median error in 16 measured quadrupole couplings' sizes was 8%, and 58 of 71 centres had the point group of their source's model. Signs weren't checked, and many of the measured values were read from abstracts or from others' tables. Another 8 measured centres have no finished calculation.", "known_error": "In tests in HSE06 on a few centres, the largest coupling of the atom with the most spin changed by up to 7% in a cell twice as large (5 centres, in SiC, AlN, Si₃N₄ and HfO₂), by up to 3% with a higher cutoff and finer grids (9 centres), and by under 1% when relaxed further (10). In the first two of those tests, weaker couplings changed by up to 11% and 6%. All of those were at the Γ point. For five more centres in smaller cells of InGaZnO₄, In₂O₃ and ZnO, three of them at a mean-value point, the higher cutoff and finer grids changed none by over 4%. In narrower gaps the spin reaches further, and the errors are larger: for Se⁺ in Si, in PBEsol, 512 sites on a mesh changed the nearest Si's coupling by about 20%, and a weaker one by over a factor of two. Each PAW file was tested on a few small radicals or free ions, against all-electron X2C in PySCF in the same functional, with the coupling's operator by our own code. Each isotope below has VASP's error in a for the worst test with s-like spin, and for the worst with pure p or d spin, whose a comes from polarisation alone, where there was such a test. Those errors are percentages of the all-electron HSE06 value, and a positive one lies on the side away from zero. With p or d spin, much of r²SCAN's and PBEsol's difference from HSE06 in a is this error in the core's treatment, so b and the atoms' spins compare the functionals more fairly. The field gradients weren't tested in that way. Quadrupole couplings of B, Zn, Ga, Ge and In may be somewhat off. Searching 61 defects again, with three times the random moves, found a lower state at 7 of their 183 stable charges (4%).", "definitions": "Couplings are for H = S·A·I, with the state's whole spin S, and include the sign of the isotope's magnetic moment. The isotropic part a is the contact term. The axial part b is half of the dipolar principal value of largest size, so an axial tensor has a + 2b along its axis and a − b across it. At g = 2, 28.0 MHz splits a line by 1 mT. Vzz is the electric field gradient's principal value of largest size, and η is |Vxx − Vyy|/|Vzz|. In the methods other than HSE06, b and Vzz are from the principal values whose axes lie nearest to HSE06's. An atom's spin is the net spin, in electrons, of all the space that is nearer to it than to any other atom, so a vacancy's is shared among its neighbours. The parts by angular momentum are those within its PAW sphere, which misses much of a diffuse orbital and can take in some of a neighbour's. Places are in Å from the defect's middle. They and the axes are in the Cartesian frame of the primitive cell below. A small v is a vacancy.", "structure_in_HSE06": {"in_words": "One C lies on a 3-fold site of O, with 1 Si at 1.77 Å and 2 Ga at 1.89 to 1.94 Å. One Si lies on a 4-fold site of Ga, with 3 O at 1.67 to 1.68 Å and 1 C at 1.77 Å. Those two atoms are 1.77 Å apart.", "atoms_as_element_x_y_z_spin": ["C 0.49 0.72 0.15 0.80", "Si -0.49 -0.72 -0.15 0.03", "O 0.38 -2.12 0.08 0.00", "O -0.94 -0.72 -1.76 0.02", "O -1.75 -0.77 0.96 0.01", "Ga -0.48 2.32 -0.14 0.01", "Ga 2.41 0.84 0.42 0.00"]}, "spin_on_all_atoms_by_element": {"HSE06": {"C": 0.8, "Ga": 0.01, "O": 0.16, "Si": 0.03}, "DD-PBE0": {"C": 0.8, "Ga": 0.01, "O": 0.16, "Si": 0.03}, "r²SCAN": {"C": 0.8, "Ga": 0.0, "O": 0.17, "Si": 0.03}, "PBEsol": {"C": 0.75, "Ga": 0.02, "O": 0.2, "Si": 0.03}}, "isotopes": {"¹³C": {"I": "1/2", "γ/2π_MHz/T": 10.708, "natural_abundance_percent": 1.07, "tests_on_radicals": {"with s-like spin": {"all_electron_a_in_HSE06_MHz": 288, "VASP's_error_percent": {"HSE06": 1, "r²SCAN": 9, "PBEsol": 5}}, "with pure p spin": {"all_electron_a_in_HSE06_MHz": 83.2, "VASP's_error_percent": {"HSE06": 5, "r²SCAN": 40, "PBEsol": 19}}, "VASP's_error_in_b_in_HSE06_percent": 3}}, "²⁹Si": {"I": "1/2", "γ/2π_MHz/T": -8.465, "natural_abundance_percent": 4.6832, "tests_on_radicals": {"with s-like spin": {"all_electron_a_in_HSE06_MHz": -416, "VASP's_error_percent": {"HSE06": 1, "r²SCAN": -5, "PBEsol": 2}}, "with pure p spin": {"all_electron_a_in_HSE06_MHz": -145, "VASP's_error_percent": {"HSE06": 3, "r²SCAN": -15, "PBEsol": 8}}, "VASP's_error_in_b_in_HSE06_percent": -1}}, "⁶⁹Ga": {"I": "3/2", "γ/2π_MHz/T": 10.248, "Q_barn": 0.171, "natural_abundance_percent": 60.108, "tests_on_radicals": {"with s-like spin": {"all_electron_a_in_HSE06_MHz": 1783, "VASP's_error_percent": {"HSE06": -1, "r²SCAN": -3, "PBEsol": 0}}, "with pure p spin": {"all_electron_a_in_HSE06_MHz": -310, "VASP's_error_percent": {"HSE06": 22, "r²SCAN": 31, "PBEsol": 5}}, "VASP's_error_in_b_in_HSE06_percent": -2}}, "¹⁷O": {"I": "5/2", "γ/2π_MHz/T": -5.774, "Q_barn": -0.0256, "natural_abundance_percent": 0.038, "tests_on_radicals": {"with s-like spin": {"all_electron_a_in_HSE06_MHz": -275, "VASP's_error_percent": {"HSE06": 3, "r²SCAN": 15, "PBEsol": 6}}, "with pure p spin": {"all_electron_a_in_HSE06_MHz": -58.8, "VASP's_error_percent": {"HSE06": 5, "r²SCAN": 69, "PBEsol": 19}}, "VASP's_error_in_b_in_HSE06_percent": 2}}}, "about_the_shells": "No symmetry was imposed on the runs. The approximate point group has those of the crystal's operations that keep the nearby atoms within 0.07 Å (0.2 Å in a flexible network, if its bonds match), and the main spins and their couplings within 15%, in HSE06 or on a mesh if one was run. Spins and tensors are averaged over it, since the supercell and its k-point often have less symmetry than the defect. Where they split like nuclei by more than that, the group found is too low. A shell is the nuclei of one element that lie about as far from the defect's middle and whose principal values match within about 5% of the largest, by symmetry or by chance. Its values are their mean, and its place, neighbours and axis are those of one of them. Only the defect's own atoms, those with the most spin and the most strongly coupled are given, and none that lies nearly as close to the defect's image in the next cell. The values are for one frozen structure, whose spin can be gathered on fewer atoms than ESR finds. A real centre that hops or tunnels between like distortions shows their average, and one on another of the host's sites may differ.", "approximate_point_group": "C1", "shells": [{"nucleus": "¹³C", "count": 1, "role": "the defect's own and the one with the most spin in HSE06", "place_Å": "0.49 0.72 0.15", "neighbours": "1 Si at 1.77 Å and 2 Ga at 1.89 to 1.94 Å", "spin_on_each_atom": {"HSE06": 0.798, "DD-PBE0": 0.8, "r²SCAN": 0.799, "PBEsol": 0.748}, "spin_in_its_sphere_in_HSE06": {"s": 0.024, "p": 0.391}, "isotropic_a_MHz": {"HSE06": 76.3, "DD-PBE0": 77.0, "r²SCAN": 142, "PBEsol": 65.7}, "core's_part_of_a_in_HSE06_MHz": -80.2, "axial_b_MHz": {"HSE06": 69.5, "DD-PBE0": 69.6, "r²SCAN": 70.9, "PBEsol": 65.3}, "principal_values_in_HSE06_MHz": [215, 7.37, 6.23], "axis_of_b_in_HSE06": "-0.22 0.00 0.98"}, {"nucleus": "²⁹Si", "count": 1, "role": "the defect's own", "place_Å": "-0.49 -0.72 -0.15", "from_the_nearest_atom_with_the_most_spin_Å": 1.77, "neighbours": "3 O at 1.67 to 1.68 Å and 1 C at 1.77 Å", "spin_on_each_atom": {"HSE06": 0.029, "DD-PBE0": 0.029, "r²SCAN": 0.025, "PBEsol": 0.031}, "spin_in_its_sphere_in_HSE06": {"s": -0.005, "p": -0.001, "d": 0.013}, "isotropic_a_MHz": {"HSE06": 46.7, "DD-PBE0": 47.0, "r²SCAN": 48.5, "PBEsol": 39.7}, "axial_b_MHz": {"HSE06": -2.37, "DD-PBE0": -2.36, "r²SCAN": -2.39, "PBEsol": -2.36}, "principal_values_in_HSE06_MHz": [49.3, 48.9, 42.0], "axis_of_b_in_HSE06": "-0.30 -0.17 0.94"}, {"nucleus": "⁶⁹Ga", "count": 1, "place_Å": "2.41 0.84 0.42", "from_the_nearest_atom_with_the_most_spin_Å": 1.94, "neighbours": "1 C at 1.94 Å and 5 O at 1.98 to 2.20 Å", "spin_on_each_atom": {"HSE06": 0.002, "DD-PBE0": 0.002, "r²SCAN": -0.001, "PBEsol": 0.004}, "spin_in_its_sphere_in_HSE06": {"s": -0.01, "p": -0.004, "d": 0.008}, "isotropic_a_MHz": {"HSE06": -198, "DD-PBE0": -200, "r²SCAN": -213, "PBEsol": -181}, "axial_b_MHz": {"HSE06": 4.83, "DD-PBE0": 4.86, "r²SCAN": 5.01, "PBEsol": 4.52}, "principal_values_in_HSE06_MHz": [-204, -202, -189], "axis_of_b_in_HSE06": "0.19 0.02 0.98", "quadrupole_coupling_eQVzz/h_MHz": {"HSE06": -52.2, "DD-PBE0": -52.6, "r²SCAN": -51.1, "PBEsol": -49.0}, "η_in_HSE06": 0.39}, {"nucleus": "⁶⁹Ga", "count": 1, "place_Å": "-0.48 2.32 -0.14", "from_the_nearest_atom_with_the_most_spin_Å": 1.89, "neighbours": "3 O at 1.86 to 1.91 Å and 1 C at 1.89 Å", "spin_on_each_atom": {"HSE06": 0.01, "DD-PBE0": 0.01, "r²SCAN": 0.007, "PBEsol": 0.011}, "spin_in_its_sphere_in_HSE06": {"s": -0.009, "p": -0.003, "d": 0.013}, "isotropic_a_MHz": {"HSE06": -178, "DD-PBE0": -179, "r²SCAN": -188, "PBEsol": -164}, "axial_b_MHz": {"HSE06": 5.6, "DD-PBE0": 5.6, "r²SCAN": 5.93, "PBEsol": 5.54}, "principal_values_in_HSE06_MHz": [-185, -182, -167], "axis_of_b_in_HSE06": "-0.26 0.09 0.96", "quadrupole_coupling_eQVzz/h_MHz": {"HSE06": -42.7, "DD-PBE0": -43.0, "r²SCAN": -41.8, "PBEsol": -39.9}, "η_in_HSE06": 0.46}, {"nucleus": "¹⁷O", "count": 1, "place_Å": "-0.08 0.86 2.85", "from_the_nearest_atom_with_the_most_spin_Å": 2.76, "neighbours": "3 Ga at 1.85 to 1.93 Å", "spin_on_each_atom": {"HSE06": 0.047, "DD-PBE0": 0.046, "r²SCAN": 0.05, "PBEsol": 0.058}, "spin_in_its_sphere_in_HSE06": {"s": 0.003, "p": 0.032}, "isotropic_a_MHz": {"HSE06": -27.0, "DD-PBE0": -27.2, "r²SCAN": -29.4, "PBEsol": -26.4}, "core's_part_of_a_in_HSE06_MHz": 5.36, "axial_b_MHz": {"HSE06": -6.91, "DD-PBE0": -6.87, "r²SCAN": -7.64, "PBEsol": -8.42}, "principal_values_in_HSE06_MHz": [-40.9, -20.2, -20.1], "axis_of_b_in_HSE06": "-0.24 0.06 0.97", "quadrupole_coupling_eQVzz/h_MHz": {"HSE06": 6.52, "DD-PBE0": 6.52, "r²SCAN": 6.34, "PBEsol": 6.24}, "η_in_HSE06": 0.09}, {"nucleus": "¹⁷O", "count": 1, "place_Å": "1.29 0.84 -2.70", "from_the_nearest_atom_with_the_most_spin_Å": 2.97, "neighbours": "3 Ga at 1.85 to 1.94 Å", "spin_on_each_atom": {"HSE06": 0.029, "DD-PBE0": 0.029, "r²SCAN": 0.031, "PBEsol": 0.035}, "spin_in_its_sphere_in_HSE06": {"s": 0.001, "p": 0.019}, "isotropic_a_MHz": {"HSE06": -10.1, "DD-PBE0": -10.2, "r²SCAN": -11.1, "PBEsol": -8.38}, "core's_part_of_a_in_HSE06_MHz": 3.29, "axial_b_MHz": {"HSE06": -4.24, "DD-PBE0": -4.23, "r²SCAN": -4.8, "PBEsol": -5.05}, "principal_values_in_HSE06_MHz": [-18.6, -5.86, -5.82], "axis_of_b_in_HSE06": "-0.21 -0.03 0.98", "quadrupole_coupling_eQVzz/h_MHz": {"HSE06": 6.7, "DD-PBE0": 6.69, "r²SCAN": 6.53, "PBEsol": 6.52}, "η_in_HSE06": 0.09}, {"nucleus": "¹⁷O", "count": 1, "place_Å": "-0.94 -0.72 -1.76", "from_the_nearest_atom_with_the_most_spin_Å": 2.8, "neighbours": "1 Si at 1.67 Å and 2 Ga at 2.01 to 2.06 Å", "spin_on_each_atom": {"HSE06": 0.023, "DD-PBE0": 0.023, "r²SCAN": 0.024, "PBEsol": 0.026}, "spin_in_its_sphere_in_HSE06": {"s": 0.001, "p": 0.017}, "isotropic_a_MHz": {"HSE06": -9.39, "DD-PBE0": -9.46, "r²SCAN": -10.0, "PBEsol": -7.93}, "core's_part_of_a_in_HSE06_MHz": 2.88, "axial_b_MHz": {"HSE06": -3.9, "DD-PBE0": -3.88, "r²SCAN": -4.21, "PBEsol": -4.23}, "principal_values_in_HSE06_MHz": [-17.2, -5.57, -5.42], "axis_of_b_in_HSE06": "0.74 0.54 0.40", "quadrupole_coupling_eQVzz/h_MHz": {"HSE06": 4.62, "DD-PBE0": 4.62, "r²SCAN": 4.48, "PBEsol": 4.49}, "η_in_HSE06": 0.63}, {"nucleus": "¹⁷O", "count": 1, "place_Å": "-1.75 -0.77 0.96", "from_the_nearest_atom_with_the_most_spin_Å": 2.81, "neighbours": "1 Si at 1.68 Å and 2 Ga at 2.05 to 2.15 Å", "spin_on_each_atom": {"HSE06": 0.014, "DD-PBE0": 0.014, "r²SCAN": 0.015, "PBEsol": 0.016}, "spin_in_its_sphere_in_HSE06": {"s": 0.001, "p": 0.01}, "isotropic_a_MHz": {"HSE06": -7.71, "DD-PBE0": -7.71, "r²SCAN": -8.25, "PBEsol": -7.58}, "core's_part_of_a_in_HSE06_MHz": 1.67, "axial_b_MHz": {"HSE06": -2.51, "DD-PBE0": -2.5, "r²SCAN": -2.7, "PBEsol": -2.67}, "principal_values_in_HSE06_MHz": [-12.7, -5.27, -5.15], "axis_of_b_in_HSE06": "0.79 0.60 0.10", "quadrupole_coupling_eQVzz/h_MHz": {"HSE06": -3.21, "DD-PBE0": -3.21, "r²SCAN": -3.05, "PBEsol": -2.92}, "η_in_HSE06": 0.43}], "agreement_between_methods": {"about": "Each is against HSE06. The overlap is 1 − Σ|s − s′|/Σ(|s| + |s′|) over all atoms, and is 1 where their spins are the same. The counts and the mean are over the shells above that have a principal value of 5 MHz or more in HSE06, and the mean is of the changes' sizes, in the principal value whose axis lies nearest to that of HSE06's largest. DD-PBE0 has nearly HSE06's share of exact exchange in this host, so their agreement is little test.", "DD-PBE0": {"overlap_of_the_atoms'_spins": 1.0, "shells_with_the_same_sign_of_a": "8 of 8", "same_strongest_shell": true, "mean_change_in_the_largest_principal_value_percent": 0}, "r²SCAN": {"overlap_of_the_atoms'_spins": 0.99, "shells_with_the_same_sign_of_a": "8 of 8", "same_strongest_shell": true, "mean_change_in_the_largest_principal_value_percent": 11}, "PBEsol": {"overlap_of_the_atoms'_spins": 0.95, "shells_with_the_same_sign_of_a": "8 of 8", "same_strongest_shell": true, "mean_change_in_the_largest_principal_value_percent": 6}}, "host_crystal": {"space_group": "C2/m", "primitive_cell_Å": ["0.0000 3.0398 0.0000", "-1.3888 0.0000 5.6410", "6.1283 -1.5199 0.0022"], "supercell_matrix": [[-2, -2, -1], [-4, 1, 0], [1, -1, -2]], "nearest_image_Å": 12.6}, "run_times": ["a rough start in PBEsol or PBEsol+U, an HSE06 relaxation, and the couplings in HSE06 and then in the three other methods, in VASP (170 atoms): 7,994 s on 32 vCPUs (AMD EPYC)."]}